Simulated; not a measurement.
{"series": "A free film of a compound in the phase monoclinic (P2₁/c) with (111) faces, 5 layers of cations thick, at its crystal's own lattice, with 4 × (H2O taken up) on each face of the cell", "what_changes": "the compound", "about": "These values are gathered from the members' own records, and the series may have further members that aren't given here. A pair of members is compared in the methods that have both. The methods disagree on it if two put it in opposite orders, each by more than any stated margin, and it's otherwise too close to tell if one is within that margin. Signs are counted likewise. A percentage is null where the mean size is within the margin. Agreement between methods doesn't show that they're right.", "quantities": [{"quantity": "the mean surface energy of its two faces, against free H2O at 0 K, in J/m²", "methods_and_checks": ["Single points, in VASP unless another code is named, on r²SCAN+rVV10 structures that the learned potential PET-MAD searched, at 0 K with static nuclei. One-shot HSE06 is HSE06's energy and levels on r²SCAN+rVV10's orbitals, without self-consistency. r²SCAN+rVV10's adsorption energies of water, with no vibrations, against 10 heats measured on oxides' powders: 39% off on average (our mark is 25%), and 10 are too large in size; the changes between them are 59% off (mark 50%), and 26 of 33 go the right way. This missed our marks. r²SCAN+rVV10's adsorption energies of water and ammonia, with no vibrations, against 6 from thermal desorption off single faces of TiO2 and MgO: 24% off on average (our mark is 25%), and 5 are too large in size; the changes between them are 40% off (mark 50%), and 6 of 6 go the right way. This met our marks. r²SCAN+rVV10's surface energies with water, against 7 measured on powders: 62% off on average (our mark is 25%), and 0 are too large in size; the changes between them are 92% off (mark 50%), and 13 of 17 go the right way. This missed our marks. A search with twice the effort, from another seed, found a lower form, by over 0.02 J/m², in 3 of 34 films with an ending or moved ions that keep their phase. The largest gain was 0.09 J/m², or 8% of their mean surface energy. The records give the forms so found, but a film with no such start may have missed as much."], "members": [{"member": "HfO2", "r²SCAN+rVV10": -0.156, "r²SCAN": -0.191, "PBEsol": -0.238, "LDA": -0.533, "one-shot HSE06": -0.064}, {"member": "ZrO2", "r²SCAN+rVV10": -0.164, "r²SCAN": -0.193, "PBEsol": -0.229, "LDA": -0.511, "one-shot HSE06": -0.07}, {"member": "Hf0.5Zr0.5O2", "r²SCAN+rVV10": -0.161, "r²SCAN": -0.193, "PBEsol": -0.235, "LDA": -0.524, "one-shot HSE06": -0.068}], "agreement": {"margin": 0.02, "all methods": {"on_each_member's_sign": {"agree": 3, "disagree": 0}, "on_each_pair's_order": {"agree": 0, "disagree": 0, "too_close_to_tell": 3}}, "r²SCAN against r²SCAN+rVV10": {"on_each_member's_sign": {"agree": 3, "disagree": 0}, "on_each_pair's_order": {"agree": 0, "disagree": 0, "too_close_to_tell": 3}, "mean_difference": -0.032, "mean_absolute_difference_as_percent_of_the_mean_size": 20.0, "mean_absolute_difference_in_changes_between_members_as_percent_of_their_mean_size": null}, "PBEsol against r²SCAN+rVV10": {"on_each_member's_sign": {"agree": 3, "disagree": 0}, "on_each_pair's_order": {"agree": 0, "disagree": 0, "too_close_to_tell": 3}, "mean_difference": -0.0737, "mean_absolute_difference_as_percent_of_the_mean_size": 45.9, "mean_absolute_difference_in_changes_between_members_as_percent_of_their_mean_size": null}, "LDA against r²SCAN+rVV10": {"on_each_member's_sign": {"agree": 3, "disagree": 0}, "on_each_pair's_order": {"agree": 0, "disagree": 0, "too_close_to_tell": 3}, "mean_difference": -0.362, "mean_absolute_difference_as_percent_of_the_mean_size": 226.0, "mean_absolute_difference_in_changes_between_members_as_percent_of_their_mean_size": null}, "one-shot HSE06 against r²SCAN+rVV10": {"on_each_member's_sign": {"agree": 3, "disagree": 0}, "on_each_pair's_order": {"agree": 0, "disagree": 0, "too_close_to_tell": 3}, "mean_difference": 0.093, "mean_absolute_difference_as_percent_of_the_mean_size": 58.0, "mean_absolute_difference_in_changes_between_members_as_percent_of_their_mean_size": null}}}, {"quantity": "the film's energy over the compound's usual crystal, against free H2O at 0 K, in meV per cation", "methods_and_checks": ["Single points, in VASP unless another code is named, on r²SCAN+rVV10 structures that the learned potential PET-MAD searched, at 0 K with static nuclei. One-shot HSE06 is HSE06's energy and levels on r²SCAN+rVV10's orbitals, without self-consistency. r²SCAN+rVV10's adsorption energies of water, with no vibrations, against 10 heats measured on oxides' powders: 39% off on average (our mark is 25%), and 10 are too large in size; the changes between them are 59% off (mark 50%), and 26 of 33 go the right way. This missed our marks. r²SCAN+rVV10's adsorption energies of water and ammonia, with no vibrations, against 6 from thermal desorption off single faces of TiO2 and MgO: 24% off on average (our mark is 25%), and 5 are too large in size; the changes between them are 40% off (mark 50%), and 6 of 6 go the right way. This met our marks. r²SCAN+rVV10's surface energies with water, against 7 measured on powders: 62% off on average (our mark is 25%), and 0 are too large in size; the changes between them are 92% off (mark 50%), and 13 of 17 go the right way. This missed our marks. A search with twice the effort, from another seed, found a lower form, by over 0.02 J/m², in 3 of 34 films with an ending or moved ions that keep their phase. The largest gain was 0.09 J/m², or 8% of their mean surface energy. The records give the forms so found, but a film with no such start may have missed as much."], "members": [{"member": "HfO2", "r²SCAN+rVV10": -47.2, "r²SCAN": -57.9, "PBEsol": -72.3, "LDA": -161.8, "one-shot HSE06": -19.5}, {"member": "ZrO2", "r²SCAN+rVV10": -50.5, "r²SCAN": -59.6, "PBEsol": -70.7, "LDA": -157.5, "one-shot HSE06": -21.7}, {"member": "Hf0.5Zr0.5O2", "r²SCAN+rVV10": -49.1, "r²SCAN": -58.9, "PBEsol": -71.9, "LDA": -160.3, "one-shot HSE06": -20.7}], "agreement": {"margin": 3.0, "all methods": {"on_each_member's_sign": {"agree": 3, "disagree": 0}, "on_each_pair's_order": {"agree": 0, "disagree": 1, "too_close_to_tell": 2}}, "r²SCAN against r²SCAN+rVV10": {"on_each_member's_sign": {"agree": 3, "disagree": 0}, "on_each_pair's_order": {"agree": 0, "disagree": 0, "too_close_to_tell": 3}, "mean_difference": -9.87, "mean_absolute_difference_as_percent_of_the_mean_size": 20.2, "mean_absolute_difference_in_changes_between_members_as_percent_of_their_mean_size": null}, "PBEsol against r²SCAN+rVV10": {"on_each_member's_sign": {"agree": 3, "disagree": 0}, "on_each_pair's_order": {"agree": 0, "disagree": 0, "too_close_to_tell": 3}, "mean_difference": -22.7, "mean_absolute_difference_as_percent_of_the_mean_size": 46.4, "mean_absolute_difference_in_changes_between_members_as_percent_of_their_mean_size": null}, "LDA against r²SCAN+rVV10": {"on_each_member's_sign": {"agree": 3, "disagree": 0}, "on_each_pair's_order": {"agree": 0, "disagree": 1, "too_close_to_tell": 2}, "mean_difference": -111.0, "mean_absolute_difference_as_percent_of_the_mean_size": 226.7, "mean_absolute_difference_in_changes_between_members_as_percent_of_their_mean_size": null}, "one-shot HSE06 against r²SCAN+rVV10": {"on_each_member's_sign": {"agree": 3, "disagree": 0}, "on_each_pair's_order": {"agree": 0, "disagree": 0, "too_close_to_tell": 3}, "mean_difference": 28.3, "mean_absolute_difference_as_percent_of_the_mean_size": 57.8, "mean_absolute_difference_in_changes_between_members_as_percent_of_their_mean_size": null}}}, {"quantity": "the film's gap, in eV", "methods_and_checks": ["Single points, in VASP unless another code is named, on r²SCAN+rVV10 structures that the learned potential PET-MAD searched, at 0 K with static nuclei. One-shot HSE06 is HSE06's energy and levels on r²SCAN+rVV10's orbitals, without self-consistency. The crystals' ionisation energies in HSE06, one-shot or self-consistent, against 9 from photoemission on oxides and GaN: 7% off on average (our mark is 10%), and 3 are too large in size; the changes between them are 71% off (mark 50%), and 24 of 27 go the right way. This missed our marks. A search with twice the effort, from another seed, found a lower form, by over 0.02 J/m², in 3 of 34 films with an ending or moved ions that keep their phase. The largest gain was 0.09 J/m², or 8% of their mean surface energy. The records give the forms so found, but a film with no such start may have missed as much. With hydrogen on the faces, the levels depend on which of several nearly tied arrangements is lowest. In 33 of our first 94 watered films with several forms, those within 0.1 eV of each other differed by over 0.5 eV in the vacuum's step, and by up to 1.9 eV, or 30% of an ionisation energy. One-shot gaps are wider than self-consistent ones by 10% in TiO2, 32% in CeO2, and within 5% of them in our other compounds that had both."], "members": [{"member": "HfO2", "r²SCAN+rVV10": 4.71, "one-shot HSE06": 5.91}, {"member": "ZrO2", "r²SCAN+rVV10": 4.3, "one-shot HSE06": 5.48}, {"member": "Hf0.5Zr0.5O2", "r²SCAN+rVV10": 4.41, "one-shot HSE06": 5.59}], "agreement": {"margin": 0.05, "one-shot HSE06 against r²SCAN+rVV10": {"on_each_member's_sign": {"agree": 3, "disagree": 0}, "on_each_pair's_order": {"agree": 3, "disagree": 0}, "mean_difference": 1.19, "mean_absolute_difference_as_percent_of_the_mean_size": 26.5, "mean_absolute_difference_in_changes_between_members_as_percent_of_their_mean_size": 4.9}}}, {"quantity": "the crystal's ionisation energy through the film's faces, as their mean, in eV", "methods_and_checks": ["Single points, in VASP unless another code is named, on r²SCAN+rVV10 structures that the learned potential PET-MAD searched, at 0 K with static nuclei. One-shot HSE06 is HSE06's energy and levels on r²SCAN+rVV10's orbitals, without self-consistency. The crystals' ionisation energies in HSE06, one-shot or self-consistent, against 9 from photoemission on oxides and GaN: 7% off on average (our mark is 10%), and 3 are too large in size; the changes between them are 71% off (mark 50%), and 24 of 27 go the right way. This missed our marks. A search with twice the effort, from another seed, found a lower form, by over 0.02 J/m², in 3 of 34 films with an ending or moved ions that keep their phase. The largest gain was 0.09 J/m², or 8% of their mean surface energy. The records give the forms so found, but a film with no such start may have missed as much. With hydrogen on the faces, the levels depend on which of several nearly tied arrangements is lowest. In 33 of our first 94 watered films with several forms, those within 0.1 eV of each other differed by over 0.5 eV in the vacuum's step, and by up to 1.9 eV, or 30% of an ionisation energy. One-shot gaps are wider than self-consistent ones by 10% in TiO2, 32% in CeO2, and within 5% of them in our other compounds that had both."], "members": [{"member": "HfO2", "r²SCAN+rVV10": 6.3, "one-shot HSE06": 7.04}, {"member": "ZrO2", "r²SCAN+rVV10": 6.4, "one-shot HSE06": 7.13}, {"member": "Hf0.5Zr0.5O2", "r²SCAN+rVV10": 6.35, "one-shot HSE06": 7.08}], "agreement": {"margin": 0.05, "one-shot HSE06 against r²SCAN+rVV10": {"on_each_member's_sign": {"agree": 3, "disagree": 0}, "on_each_pair's_order": {"agree": 1, "disagree": 0, "too_close_to_tell": 2}, "mean_difference": 0.733, "mean_absolute_difference_as_percent_of_the_mean_size": 11.5, "mean_absolute_difference_in_changes_between_members_as_percent_of_their_mean_size": 10.0}}}, {"quantity": "the energy of the change from the bare film, against free H2O at 0 K, in eV for each (H2O taken up)", "methods_and_checks": ["Single points, in VASP unless another code is named, on r²SCAN+rVV10 structures that the learned potential PET-MAD searched, at 0 K with static nuclei. One-shot HSE06 is HSE06's energy and levels on r²SCAN+rVV10's orbitals, without self-consistency. r²SCAN+rVV10's adsorption energies of water, with no vibrations, against 10 heats measured on oxides' powders: 39% off on average (our mark is 25%), and 10 are too large in size; the changes between them are 59% off (mark 50%), and 26 of 33 go the right way. This missed our marks. r²SCAN+rVV10's adsorption energies of water and ammonia, with no vibrations, against 6 from thermal desorption off single faces of TiO2 and MgO: 24% off on average (our mark is 25%), and 5 are too large in size; the changes between them are 40% off (mark 50%), and 6 of 6 go the right way. This met our marks. r²SCAN+rVV10's surface energies with water, against 7 measured on powders: 62% off on average (our mark is 25%), and 0 are too large in size; the changes between them are 92% off (mark 50%), and 13 of 17 go the right way. This missed our marks. A search with twice the effort, from another seed, found a lower form, by over 0.02 J/m², in 3 of 34 films with an ending or moved ions that keep their phase. The largest gain was 0.09 J/m², or 8% of their mean surface energy. The records give the forms so found, but a film with no such start may have missed as much."], "members": [{"member": "HfO2", "r²SCAN+rVV10": -1.43, "r²SCAN": -1.272, "PBEsol": -1.243, "LDA": -1.651, "one-shot HSE06": -1.073}, {"member": "ZrO2", "r²SCAN+rVV10": -1.332, "r²SCAN": -1.183, "PBEsol": -1.166, "LDA": -1.565, "one-shot HSE06": -1.012}, {"member": "Hf0.5Zr0.5O2", "r²SCAN+rVV10": -1.379, "r²SCAN": -1.225, "PBEsol": -1.204, "LDA": -1.607, "one-shot HSE06": -1.041}], "agreement": {"margin": 0.03, "all methods": {"on_each_member's_sign": {"agree": 3, "disagree": 0}, "on_each_pair's_order": {"agree": 2, "disagree": 0, "too_close_to_tell": 1}}, "r²SCAN against r²SCAN+rVV10": {"on_each_member's_sign": {"agree": 3, "disagree": 0}, "on_each_pair's_order": {"agree": 3, "disagree": 0}, "mean_difference": 0.154, "mean_absolute_difference_as_percent_of_the_mean_size": 11.1, "mean_absolute_difference_in_changes_between_members_as_percent_of_their_mean_size": 9.2}, "PBEsol against r²SCAN+rVV10": {"on_each_member's_sign": {"agree": 3, "disagree": 0}, "on_each_pair's_order": {"agree": 3, "disagree": 0}, "mean_difference": 0.176, "mean_absolute_difference_as_percent_of_the_mean_size": 12.8, "mean_absolute_difference_in_changes_between_members_as_percent_of_their_mean_size": 21.4}, "LDA against r²SCAN+rVV10": {"on_each_member's_sign": {"agree": 3, "disagree": 0}, "on_each_pair's_order": {"agree": 3, "disagree": 0}, "mean_difference": -0.227, "mean_absolute_difference_as_percent_of_the_mean_size": 16.5, "mean_absolute_difference_in_changes_between_members_as_percent_of_their_mean_size": 12.2}, "one-shot HSE06 against r²SCAN+rVV10": {"on_each_member's_sign": {"agree": 3, "disagree": 0}, "on_each_pair's_order": {"agree": 2, "disagree": 0, "too_close_to_tell": 1}, "mean_difference": 0.338, "mean_absolute_difference_as_percent_of_the_mean_size": 24.5, "mean_absolute_difference_in_changes_between_members_as_percent_of_their_mean_size": 37.8}}}, {"quantity": "the mean surface stress, in N/m", "methods_and_checks": ["Single points, in VASP unless another code is named, on r²SCAN+rVV10 structures that the learned potential PET-MAD searched, at 0 K with static nuclei. One-shot HSE06 is HSE06's energy and levels on r²SCAN+rVV10's orbitals, without self-consistency. It hasn't been checked against measurements. A search with twice the effort, from another seed, found a lower form, by over 0.02 J/m², in 3 of 34 films with an ending or moved ions that keep their phase. The largest gain was 0.09 J/m², or 8% of their mean surface energy. The records give the forms so found, but a film with no such start may have missed as much."], "members": [{"member": "HfO2", "r²SCAN+rVV10": 0.33}, {"member": "ZrO2", "r²SCAN+rVV10": 0.32}, {"member": "Hf0.5Zr0.5O2", "r²SCAN+rVV10": 0.31}]}]}